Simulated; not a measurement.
{"fragment": "I", "formula": "I", "face": "TaSi₂(10-12)", "about": "Part of a network of reactions for the thermal atomic layer deposition of TaSi2 on itself. The slab was cut from the crystal at rev-vdW-DF2's lattice (a = 4.800, c = 6.586 Å), and is 7.6 Å thick, with its lowest 52% of atoms held and Si outermost. In rev-vdW-DF2 it had the lowest surface energy of 24 endings of 6 low-index faces that aren't polar, each in its smallest cell, at chemical potentials midway between those of the film's equilibria with its two neighbouring solids. In rev-vdW-DF2's tests of this slab with Cl, CO and an adatom, a finer k-mesh than the energies' moved an energy of adsorption by up to 0.009 eV (0.6%), a wider cell (where the site was the same) by 0.01 eV (0.7%), and more held layers by 0.06 eV (3.8%), where the percentages are of those energies' mean size.", "method": "Plane-wave PAW DFT. rev-vdW-DF2 made the structures and vibrations, from starts that learned potentials proposed, and r²SCAN+rVV10, optB88-vdW and RPBE are single points on those structures. optB88-vdW is close kin to rev-vdW-DF2, so their agreement shows little, and RPBE has no dispersion, so it binds large fragments too weakly. A star marks what is adsorbed. Each fragment is alone in its cell on a clean face, where a film that grows is crowded and rough. Energies are electronic, with no zero-point energy unless they say so. The slab is Ta27Si60, with its lowest 45 atoms held, in a cell of 1.53 nm² by 22.5 Å, with a dipole correction. Its k-mesh is 2×2 shifted for structures and 3×3 shifted for energies, which are extrapolated from a Gaussian smearing of 0.2 eV. Each energy had a search for lower electronic states. rev-vdW-DF2's also tested for a magnet, and the other methods have spin only where it found one. Free molecules and solids were relaxed in rev-vdW-DF2 too, in cells and meshes of their own, and each method has one cutoff for them and the slab. Atoms count as bonded within 1.22 times the sum of their covalent radii plus 0.1 Å, and hollows of different stacking aren't told apart. Wavenumbers are with the slab held still, so by the reduced mass the stretch of a bond to one of its atoms is too low, by up to about half where that atom is much the lighter.", "search": "The learned potential PET-MAD relaxed 32 starts, which were made by docking it at random sites. Another learned potential relaxed 48 more starts. DFT relaxed 3 of the proposed structures.", "known_errors": ["Against 9 binding energies of H, O and small molecules on Ru, Rh and Ir, derived from measurements, the mean absolute error was 0.33 eV (29% of the mean size) in rev-vdW-DF2, 0.49 (43%) in r²SCAN+rVV10, 0.33 (29%) in optB88-vdW and 0.29 (25%) in RPBE. In rev-vdW-DF2, all of them were too strong. RPBE's error is mostly that of NH₃ and two alkanes, which it binds too weakly or not at all. In rev-vdW-DF2, 7 differences between them of over 0.2 eV (0.61 on average) were 25% off, and 100% had the right sign. So rev-vdW-DF2 missed our pass mark (0.2 eV and 25%, with differences under 50% off and 85% right in sign). Trends between faces are barely tested. No measured case had a halogen, a precursor or a large ligand, or was on Mo or a compound.", "A random 75 early fragments were searched again, about three times as hard and from another seed. In rev-vdW-DF2 that found a state over 0.1 eV lower (3% of a mean formation energy) in 6 of them, by at most 0.8 eV. The larger ones among them had had about 50 to 65 starts on PET-MAD, where later ones have 112."], "adsorption_energy_eV": {"reaction": "I(g) → I*", "unpaired_electrons_in_the_gas": 1, "rev-vdW-DF2": -2.78, "r²SCAN+rVV10": -2.81, "optB88-vdW": -2.75, "RPBE": -2.03, "range": "0.78 eV, 30% of their mean size (0.06 eV without RPBE)", "signs": "agree"}, "formation_energy_eV": {"reaction": "HI(g) → I* + 0.5 H2(g)", "rev-vdW-DF2": -1.65, "r²SCAN+rVV10": -1.72, "optB88-vdW": -1.67, "RPBE": -1.0, "range": "0.72 eV, 48% of their mean size (0.07 eV without RPBE)", "signs": "agree"}, "desorption": {"about": "Whole, by detailed balance with an ideal gas, assuming that every collision sticks with no barrier, on 15 sites a nm². It may react sooner. The adsorbate's atoms vibrate harmonically on a rigid slab, with imaginary modes and those under 50 cm⁻¹ raised to that, which understates the entropy of what is loosely bound.", "°C": [200, 300, 400], "rev-vdW-DF2_zero_point_change_on_adsorbing_eV": 0.02, "free_energy_of_adsorption_at_10_Pa_eV": {"rev-vdW-DF2": [-1.76, -1.55, -1.34], "r²SCAN+rVV10": [-1.79, -1.58, -1.37], "optB88-vdW": [-1.73, -1.52, -1.31], "RPBE": [-1.01, -0.8, -0.59]}, "log10_rate_constant_per_s": {"rev-vdW-DF2": [-14.9, -9.8, -6.2], "r²SCAN+rVV10": [-15.3, -10.1, -6.5], "optB88-vdW": [-14.6, -9.6, -6.0], "RPBE": [-6.9, -3.3, -0.7], "range": [8.4, 6.8, 5.8], "range_without_RPBE": [0.7, 0.5, 0.5]}}, "in_rev-vdW-DF2": {"bonded": "I to 1 Si and 2 Ta", "bonds_to_the_slab_Å": {"I1–Ta(s)": [2.83, 2.96], "I1–Si(s)": [2.85]}, "bader_charge_e": -0.39, "work_function_eV": {"clean": 4.94, "with_it": 4.76}, "d_band_centre_of_the_bonded_atoms_when_clean_eV": 0.59, "largest_move_of_a_slab_atom_Å": 1.39, "wavenumbers_cm-1": "66 94 114", "poses_and_their_eV_above_it_on_the_structures_mesh": [["I to 1 Si and 2 Ta", 0.0], ["I to 1 Si and 1 Ta", 0.08]], "structure_Å": "I1 0.00 0.00 0.94; Ta(s) -1.36 0.84 -1.56; Ta(s) 1.79 -0.30 -1.23; Si(s) -2.01 -1.75 -0.09"}, "notes_on_the_results": {"doubts": ["It moves an atom of the slab by 1.39 Å, so it doesn't simply lie on the face as that was cut."]}, "run_times": ["a search for a fragment's poses with the learned potential PET-MAD (88 atoms): 120 s on 16 vCPUs (AMD EPYC).", "relaxations with a learned potential, and not DFT (88 atoms): 3 s on one shared H100.", "rev-vdW-DF2 relaxation of a slab, 4 runs (87 to 88 atoms): 36 to 148 s each on 16 vCPUs (AMD EPYC).", "rev-vdW-DF2 single point on a slab, with a search for lower electronic states, 4 runs (87 to 88 atoms): 24 to 502 s each on 16 vCPUs (AMD EPYC).", "r²SCAN+rVV10 single point on a slab, with a search for lower electronic states, 2 runs (87 to 88 atoms): 109 to 185 s each on 16 vCPUs (AMD EPYC).", "optB88-vdW single point on a slab, with a search for lower electronic states, 2 runs (87 to 88 atoms): 45 to 93 s each on 16 vCPUs (AMD EPYC).", "RPBE single point on a slab, with a search for lower electronic states, 2 runs (87 to 88 atoms): 39 to 87 s each on 16 vCPUs (AMD EPYC).", "rev-vdW-DF2 force constants of an adsorbate by finite differences in the DFT code (88 atoms): 146 s on 16 vCPUs (AMD EPYC)."]}